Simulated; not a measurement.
{"formula": "InGa3", "space_group": "Fm-3m", "property": "plasma frequency and Fermi velocity", "method": {"name": "r²SCAN", "program": "The DFT code and BoltzTraP2 26.3.1", "known_error": "In our tests on 28 metals, its plasma frequencies missed the measured ones by 13% in the median and were mostly too high, most of all in the magnets Fe and FeSn, at 1.7 and 2.6 times the measured."}, "notes": ["BoltzTraP2 interpolated the bands from 1330 irreducible k-points. The sums over the Fermi surface are at 300 K, without spin–orbit coupling. The plasma frequency is Drude's, unscreened. All electrons are taken to have one mean free path λ, which isn't calculated. Correlations that make electrons heavier are left out."], "values": {"plasma_frequency_eV": 10.61, "rms_fermi_velocity_1e5_m_per_s": 14.6, "resistivity_times_mean_free_path_1e-16_ohm_m2": 6.68}, "structure": {"cell": {"a": 6.88}, "sites": [["In", "4a", 0, 0, 0], ["Ga", "4b", 0.5, 0.5, 0.5], ["Ga", "8c", 0.25, 0.25, 0.25]], "relaxed_in": "r²SCAN", "starting_structure": "a calculated one from the Alexandria database"}, "ground_state": {"method": "r²SCAN", "program": "dft", "energy_above_hull_meV_per_atom": 166, "magnetic_order": "none"}, "notes_on_the_results": {"notes": ["On their own k-mesh, these sums have 0.41 states per eV and atom at the Fermi level.", "The remaining notes are on the crystal's structure and ground state.", "Another structure of this formula, one from Alexandria in space group Cmcm, lies 90 meV per atom below the crystal."]}, "run_times": {"this_property": ["r²SCAN single point with band energies, 8 runs (4 atoms, 8×8×8 k-mesh): from 6 s (bands at 104 k-points) to 18 s (bands at 560 k-points) on 4 vCPUs (Intel Xeon), summing to 91 s.", "r²SCAN single point with band energies (4 atoms, 8×8×8 k-mesh, bands at 1,330 k-points): 8 s on 16 vCPUs (Intel Xeon).", "BoltzTraP2, band interpolation and Boltzmann transport, 5 runs (4 atoms, 6 bands): from 8 s (220 irreducible k-points) to 34 s (1,330 irreducible k-points) on 4 vCPUs (AMD EPYC), summing to 79 s.", "Together these used 13 vCPU-minutes."]}}